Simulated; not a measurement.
{"formula": "Tl2U2HfTe6", "space_group": "C2/m", "property": "orbital make-up of the electronic states", "method": {"name": "r²SCAN+rVV10, with Löwdin's projections of the states", "program": "our DFT code", "known_error": "In our tests on 61 crystals, our DFT code and VASP agreed within 0.05 eV on a centre and 1 point on a share nine times in ten, but another choice of orbitals often changes a share by 10 to 60% of itself, and typically moves a centre by 0.1 eV, or by 0.3 for an early metal's d and 0.7 for a metal's p."}, "notes": ["Our DFT code projects the states on free atoms' orbitals, made orthogonal by Löwdin's method, and our own script averages over energy, so counts and shares are approximate.", "A shell's centre is the mean energy of the middle 80% of its filled states, over all its element's atoms, and its marks are the means around their 10% and 90% points. Its count includes its share of the bonds, so a formally empty shell has one too.", "In reality the 5f states of U are much changed by spin–orbit coupling and by correlation, which are left out, so their figures are only a rough guide.", "Densities of states are of both spins, and are converged to about 5%, except beside narrow peaks and in dips. Those at the Fermi level are averaged over about 0.1 eV, so beside a steep edge they take in its tail.", "The rest of the states lies in shells that aren't named, such as most elements' outer s, or in no orbital, as between the atoms. Most metals' empty p shells aren't projected on, so their neighbours' counts and shares take in part of that weight.", "The d shell of U is wide enough to take in part of the neighbours' states, so its weight in the filled states and at the Fermi level can be too high.", "These states are calculated without spin–orbit coupling, which would split Hf 5d, Te 5p and Tl 6p.", "The remaining notes are on the crystal's structure and ground state.", "A partly filled 5f shell has several states in r²SCAN, and a calculation can end in one that is up to 0.1 eV per atom above the lowest, with another gap and another ranking of the magnetic orders. In our tests, r²SCAN's volumes for metals with moments on uranium ran from 4% too small to 7% too large.", "DFT can miss strong correlation in the 5f bands of uranium, so the real states at the Fermi level may be quite different.", "r²SCAN+rVV10 can give a metal moments that are too large, or that the real one lacks, and can choose the wrong order."], "caution": "The crystal's structure or ground state is in some doubt; see the notes after the results.", "values": {"filled_shells": {"Tl 6s": {"electrons_per_atom": 1.9, "centre_eV": -5.69, "lower_mark_eV": -7.0, "upper_mark_eV": -2.1}, "Tl 6p": {"electrons_per_atom": 1.1, "centre_eV": null, "lower_mark_eV": null, "upper_mark_eV": -2.2}, "U 6d": {"electrons_per_atom": 2.2, "centre_eV": null, "lower_mark_eV": null, "upper_mark_eV": -1.7}, "U 5f": {"electrons_per_atom": 3.1, "centre_eV": -0.63, "lower_mark_eV": -2.1, "upper_mark_eV": -0.3}, "Hf 5d": {"electrons_per_atom": 2.7, "centre_eV": null, "lower_mark_eV": null, "upper_mark_eV": -1.5}, "Te 5s": {"electrons_per_atom": 1.7, "centre_eV": -11.49, "lower_mark_eV": -12.2, "upper_mark_eV": -9.8}, "Te 5p": {"electrons_per_atom": 4.4, "centre_eV": -3.03, "lower_mark_eV": -4.8, "upper_mark_eV": -1.8}}, "states_at_the_fermi_level_per_eV_per_atom": 0.045, "mean_states_per_eV_per_atom_in_ranges_from_the_fermi_level": {"−1.5 to 0 eV": 0.42, "−0.3 to 0 eV": 0.31, "0 to 0.3 eV": 0.12, "0 to 1.5 eV": 0.91}, "shares_at_the_fermi_level_percent": {"U 5f": 46, "U 6d": 19, "Te 5p": 16, "Hf 5d": 13, "Tl 6p": 2, "Te 5s": 1, "the rest": 3}, "states_at_the_fermi_level_per_eV_per_atom_of_its_element": {"Tl 6s": 0.0, "Tl 6p": 0.005, "U 6d": 0.048, "U 5f": 0.11, "Hf 5d": 0.062, "Te 5s": 0.0, "Te 5p": 0.013}}, "structure": {"cell": {"a": 7.542, "b": 13.015, "c": 8.495, "beta": 108.09}, "sites": [["Tl", "4g", 0, 0.1732, 0], ["U", "4h", 0, 0.3317, 0.5], ["Hf", "2c", 0, 0, 0.5], ["Te", "4i", 0.2364, 0, 0.2834], ["Te", "8j", 0.2341, 0.1536, 0.7178]], "relaxed_in": "r²SCAN+rVV10", "starting_structure": "a calculated one from the Alexandria database"}, "ground_state": {"method": "r²SCAN+rVV10", "program": "our DFT code", "energy_above_hull_meV_per_atom": 38, "magnetic_order": "ferromagnetic", "kind_of_order_is_decided_in_this_method": false}, "notes_on_the_results": {"notes": ["Part of Tl 6p lies far down, among the s bands, which pull its lower mark down to −11.6 eV, and can pull its centre too, which comes out at −4.91 eV, so neither is given as a value.", "Part of U 6d lies far down, among the s bands, which pull its lower mark down to −11.1 eV, and can pull its centre too, which comes out at −3.96 eV, so neither is given as a value.", "Part of Hf 5d lies far down, among the s bands, which pull its lower mark down to −8.5 eV, and can pull its centre too, which comes out at −3.41 eV, so neither is given as a value.", "Energies are from the Fermi level, and states are counted down to −12 eV, or −17 for Tl 6s, Tl 6p, U 6d, Hf 5d, Te 5s and Te 5p. A shell may have gaps between its marks, so its centre is a mean and needn't be a level. Weight in a distant band can pull a mark far out, and the centre too.", "Within 1.5 eV of the Fermi level the density of states, per eV and atom and averaged over about 0.1 eV, is highest (2.23) at +1.30 eV. Unaveraged, it is under 0.002, as in a gap or a very light band, from about −0.97 to −0.72 eV.", "The remaining notes are on the crystal's structure and ground state.", "The ground state's moments on uranium are the spins alone, without the orbital moments that spin–orbit coupling brings. The real moments on uranium, and their order, may be quite different, and in many such metals they vanish.", "The magnetic order is undecided, since an order that lay near or below parallel spins in rougher runs has no final run on this structure.", "The gap depends on the magnetic order: on the k-points of the final runs in r²SCAN+rVV10, an order with opposed spins at +13.3 meV per U has a gap of about 0.4 eV, where the given order has none.", "The ground state's bands, in r²SCAN+rVV10, touch or overlap only slightly, and that functional can close a real gap.", "Spin–orbit coupling takes the ground state's density of states at the Fermi level from 0.04 to 0.12 per eV per atom."]}, "run_times": {"this_property": ["Our DFT code, r²SCAN+rVV10 single point with density of states (22 atoms, 75 k-points, 432-point k-mesh for the density of states, spin-polarised): 29 min on 32 vCPUs (Intel Xeon)."]}}